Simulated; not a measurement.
{"formula": "CaCu3O4", "space_group": "Pm-3n", "property": "electronic permittivity and Born charges", "method": {"name": "HSE06 perturbation theory, with the ions held, on the structure from r²SCAN, in its magnetic order and averaged over that order's domains", "program": "dft", "known_error": "In our tests of HSE06 on 15 magnetic insulators, beside four in which it gave no value or didn't finish, the electronic permittivity was typically 6% from the measured one, and no crystal's mean error was much over 10%, except in two compounds of Eu, whose values were 20 and 51% too high."}, "notes": ["The indices and the reflectance, at normal incidence, hold well below the gap and above the vibrations, and the polarisability is by Clausius and Mossotti's relation.", "Tensors have x along a and y in the plane of a and b, and a Born tensor is that of the atom at its site's listed position, with a row for each direction of the field.", "The structure's stability wasn't tested in HSE06.", "The remaining notes are on the crystal's structure and ground state.", "r²SCAN can choose the wrong magnetic order, or give one to a crystal that really has none."], "caution": "Some of these results are doubtful; see the notes after them.", "values": {"electronic_permittivity": 5.51, "refractive_index": 2.35, "principal_refractive_indices": [2.346, 2.346, 2.346], "birefringence": 0.0, "reflectance_below_the_gap": 0.162, "electronic_polarisability_Å3_per_formula_unit": 12.2, "electronic_permittivity_tensor": [[5.51, 0, 0], [0, 5.51, 0], [0, 0, 5.51]], "born_charges_e": [{"site": "Ca", "mean": 2.43}, {"site": "Cu", "mean": 1.87, "tensor": [[0.76, 0, 0], [0, 2.42, 0], [0, 0, 2.42]]}, {"site": "O", "mean": -2.01, "tensor": [[-2.01, 0.2, 0.2], [0.2, -2.01, 0.2], [0.2, 0.2, -2.01]]}]}, "structure": {"cell": {"a": 5.544}, "sites": [["Ca", "2a", 0, 0, 0], ["Cu", "6c", 0.25, 0, 0.5], ["O", "8e", 0.25, 0.25, 0.25]], "relaxed_in": "r²SCAN", "starting_structure": "a calculated one from the Materials Project"}, "ground_state": {"method": "r²SCAN", "program": "dft", "energy_above_hull_meV_per_atom": 0, "magnetic_order": "antiferromagnetic"}, "notes_on_the_results": {"notes": ["Where the gap without exact exchange is narrow or closed, as it is here, HSE06's electronic permittivity can be far off.", "The remaining notes are on the crystal's structure and ground state.", "In its magnetic order, a distortion strains the crystal by up to 0.2% and shifts atoms by up to 0.03 Å, which is averaged out in the structure that is given.", "Without a U, the gap in r²SCAN of a compound with moments on an open d shell can be several times too narrow."]}, "run_times": {"this_property": ["HSE06 single point (32 atoms, 24 k-points, spin-polarised): 21 min on 16 vCPUs (Intel Xeon).", "HSE06 DFPT permittivity and Born charges with their ground state (32 atoms, 24 k-points, spin-polarised): 4.0 h on 16 vCPUs (AMD EPYC).", "Together these used 70 vCPU-hours."]}}